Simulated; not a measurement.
{"formula": "ZrTi2Ga", "space_group": "P4/mmm", "property": "Bader charges", "method": {"name": "r²SCAN, with Bader's analysis of the density", "program": "our DFT code", "known_error": "In our tests on over 100 crystals, our DFT code's and VASP's mean charges of an element differed by 0.01 e in the median, and by about 0.3 e at most, in perchlorates, where our DFT code's match a calculation with all the electrons."}, "notes": ["A Bader charge is not an oxidation state: in a salt it's usually smaller, and in an alloy it also counts how the atoms share the space.", "Our own script averages the atoms' charges, and gives any maximum of the density on a bond between two like atoms of a non-metal or metalloid to those atoms.", "Electrons between the atoms, as in an electride, count as an atom's unless the density has a maximum there.", "The remaining notes are on the crystal's structure and ground state.", "r²SCAN can give a metal moments that are too large, or that the real one lacks, and can choose the wrong order."], "structure": {"cell": {"a": 4.128, "c": 4.205}, "sites": [["Zr", "1a", 0, 0, 0], ["Ti", "2e", 0, 0.5, 0.5], ["Ga", "1c", 0.5, 0.5, 0]], "relaxed_in": "r²SCAN", "starting_structure": "a calculated one from the Alexandria database"}, "values": {"mean_charges_e": {"Zr": 0.55, "Ti": 0.55, "Ga": -1.65}, "mean_basin_volumes_Å3": {"Zr": 18.2, "Ti": 14.7, "Ga": 23.9}}, "ground_state": {"method": "r²SCAN", "program": "our DFT code", "energy_above_hull_meV_per_atom": 75, "magnetic_order": "antiferromagnetic"}, "run_times": {"this_property": ["Our DFT code, r²SCAN single point with Bader charges (8 atoms, 1,568 k-points, spin-polarised): 26 s on 16 vCPUs (AMD EPYC)."]}}